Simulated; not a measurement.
{"formula": "SrCaYBiO6", "space_group": "P-4n2", "property": "spin–orbit splittings at the band edges", "method": {"name": "r²SCAN with spin–orbit coupling", "program": "dft", "known_error": "In our tests on 11 semiconductors with no atom heavier than tellurium, r²SCAN's split-off energies were typically 5% under the measured ones (in Carrier and Wei, arXiv:cond-mat/0403409), while its gaps are usually too narrow, and its spin splittings have had only one test against measurement (Sakano et al., arXiv:1205.3005)."}, "notes": ["The bands, and so the gap, were made self-consistent with spin–orbit coupling, with no atom moved.", "Coordinates of k are in the reciprocal axes of the conventional cell.", "The remaining notes are on the crystal's structure and ground state.", "The gap in r²SCAN is typically 20 to 30% too narrow, by our tests."], "values": {"r²SCAN_gap_without_the_coupling_eV": 2.77, "r²SCAN_gap_with_the_coupling_eV": 2.8, "valence_top_at": "Γ", "conduction_bottom_at": "near k = (0.5, 0.5, 0.02)", "valence_spin_splitting_meV": 0, "valence_spin_splitting_coefficient_α_eV_Å": "under 0.05", "conduction_spin_splitting_meV": 0}, "structure": {"cell": {"a": 5.843, "c": 8.511}, "sites": [["Sr", "2c", 0, 0.5, 0.25], ["Ca", "2d", 0, 0.5, 0.75], ["Y", "2a", 0, 0, 0], ["Bi", "2b", 0, 0, 0.5], ["O", "4e", 0, 0, 0.256], ["O", "8i", 0.1659, 0.3162, 0.5116]], "relaxed_in": "r²SCAN", "starting_structure": "a calculated one from the Materials Project"}, "ground_state": {"method": "r²SCAN", "program": "dft", "energy_above_hull_meV_per_atom": 70, "magnetic_order": "none"}, "notes_on_the_results": {"notes": ["Without the coupling, neither edge is a threefold level that lies clear of the other bands, so no split-off energy is given.", "Spins at the valence edge: the band's two branches lie within 1 meV of each other. Near Γ they have no splitting that is linear in k, or one with a coefficient under 0.05 eV Å.", "Spins at the conduction edge: the band's two branches lie within 1 meV of each other. The edge lies 0.015 Å⁻¹ from M, where time reversal makes them meet, and 1.3 meV lower than the band there. That is more than the splitting, so the edge has been moved by something else, and no linear coefficient describes it.", "The remaining notes are on the crystal's structure and ground state.", "Another structure of this formula, one from the Materials Project in space group P-1, lies 67 meV per atom below the crystal."]}, "run_times": {"this_property": ["r²SCAN+SOC single point with band energies (20 atoms, 36 k-points, with a search for the band edges over many further k-points): 57 s on 16 vCPUs (AMD EPYC)."]}}